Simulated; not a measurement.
{"material": "amorphous Ti₆₁Bi₃₉ oxide", "nominal_atomic_percent": {"Bi": 13.9, "O": 64.35, "Ti": 21.75}, "how_its_cells_were_made": "The learned potential PET-MAD-S 1.6 cooled 6 melts of about 101 atoms (starting temperature 3400 to 4200 K) at 76 to 93 K/ps, with its pressure corrected to DFT's, to 45% of their starting temperature, and then to 300 K in a few ps. VASP, in r²SCAN+rVV10 without spin, then relaxed each glass's atoms and volume at 0 K. Springs kept the hot anions from pairing. So fast a quench leaves more disorder than a real glass has, and the composition may really crystallise or unmix.", "cells": 6, "density": {"method": "The volume that VASP's r²SCAN+rVV10 gave after the learned potential's quench.", "known_error": "It was 4% from the measured density (root mean square) in 45 oxide glasses and dense films.", "g_per_cm3": 6.21}, "thermal_conductivity": {"method": "Calculated by the harmonic theory of Allen and Feldman, in r²SCAN+rVV10 without spin, by our plane-wave PAW DFT code. That relaxed each cell's atoms again at its volume, to 0.003 eV/Å, and found its force constants by perturbation theory, at 500 eV and Γ. They were interpolated to 4×4×4 wavevectors, with the long-ranged forces of the Born charges. A mode's diffusivity sums its couplings to the others by the heat flux, and we gave that sum's delta function a Gaussian's standard deviation of 1 to 1.1 meV, which is four spacings of the lower half of the modes. The modes have Bose–Einstein statistics, and the structure is frozen at every temperature. Anharmonicity, the long free paths of sound waves, any electrons' heat and a film's interfaces are left out.", "known_error": "It usually reads low, and it failed its check on films. For about 55 bulk oxide glasses at room temperature, it gave a median 0.8 of the measured value, and 0.65 to 1.1 for eight in ten. About a quarter of those were measured as diffusivities, which we multiplied by our own heat capacities. For 19 oxide and nitride films the median was 0.8 too, but that range was 0.5 to 1.6, and it predicted the changes between one laboratory's films no better than assuming none. In–Zn and In–Ga–Zn oxides read 0.45 to 0.75, and no oxide of Hf or Zr could be checked. Other temperatures are nearly unchecked, and the cold values can be much lower still, as Si₃N₄'s was at 100 K.", "numerical_tests": "In tests on three to fourteen oxide cells each, other k-points, a higher cutoff or HSE06 moved the value at 300 K by under 2%. Twice the atoms moved Al₂O₃'s by 2%, and SiO₂'s by −1 ± 8%. VASP's force constants, with our own sum, agreed within 3% in two cells.", "cautions": ["Some of these results are doubtful; see the notes after them."], "at_300_k_w_per_m_k": 0.812, "its_standard_error_over_the_cells": 0.009, "by_cell_at_300_k_w_per_m_k": {"1": 0.819, "2": 0.844, "3": 0.804, "4": 0.807, "5": 0.779, "6": 0.818}, "thermal_diffusivity_at_300_k_mm2_per_s": 0.338, "by_temperature_w_per_m_k": {"100 K": 0.372, "150 K": 0.537, "200 K": 0.66, "250 K": 0.748, "300 K": 0.812, "400 K": 0.891, "500 K": 0.936, "600 K": 0.963}, "notes_on_the_results": {"cautions": ["In cells 5 and 6, some interpolated modes away from Γ are imaginary, and are left out."]}}, "minimum_thermal_conductivity": {"method": "Cahill and Pohl's formula, for comparison, with the speeds of sound from Voigt's averages of VASP's r²SCAN+rVV10 elastic constants. For those a learned potential proposed how the ions follow a strain.", "known_error": "For about 75 oxides and nitrides, the value at 300 K was a median 1.0 times the measured one, and 0.7 to 1.6 for eight in ten. Such cells' Young's moduli average about a fifth under the measured ones, so the speeds are probably a tenth low.", "longitudinal_and_transverse_speeds_km_per_s": [4.42, 2.31], "at_300_k_w_per_m_k": 0.82, "at_high_temperature_w_per_m_k": 0.9}, "thermodynamics": {"method": "Our harmonic sums over the same r²SCAN+rVV10 modes of our DFT code, at constant volume.", "known_error": "They weren't checked against measurements. They leave out anharmonicity, expansion, the glass transition and the configurational entropy.", "heat_capacity_j_per_g_k": {"100 K": 0.169, "150 K": 0.249, "200 K": 0.31, "250 K": 0.354, "300 K": 0.387, "400 K": 0.428, "500 K": 0.451, "600 K": 0.465}, "vibrational_entropy_at_300_k_j_per_k_and_mole_of_atoms": 21.7, "zero_point_energy_mev_per_atom": 65.0}, "vibrations": {"method": "Our sums over the same harmonic r²SCAN+rVV10 modes and Allen–Feldman diffusivities of our DFT code, with the cells pooled. A participation ratio is 1 where all atoms share a mode's energy equally.", "known_error": "They weren't checked against measurements. In four cells of various glasses, VASP's wavenumbers agreed within about 5 cm⁻¹ (root mean square). So small a cell describes the lowest band poorly, and overstates a localised mode's participation ratio.", "columns": ["per cent of the modes", "their mean diffusivity in mm²/s", "per cent of the conductivity at 300 K", "their mean participation ratio at Γ", "per cent of the infrared intensity at Γ, by the Born charges of every cell"], "by_wavenumber_per_cm": {"0 to 50": [3.4, 0.545, 7.2, 0.13, 0.5], "50 to 100": [9.9, 0.3, 11.2, 0.15, 2.0], "100 to 150": [7.7, 0.326, 9.3, 0.36, 3.8], "150 to 200": [8.3, 0.364, 11.0, 0.43, 4.9], "200 to 250": [8.7, 0.366, 11.2, 0.41, 6.5], "250 to 300": [8.4, 0.354, 9.9, 0.43, 8.3], "300 to 350": [8.0, 0.348, 8.8, 0.43, 9.6], "350 to 400": [7.4, 0.331, 7.2, 0.39, 9.3], "400 to 450": [7.1, 0.301, 5.9, 0.36, 9.9], "450 to 500": [6.5, 0.282, 4.7, 0.33, 10.4], "500 to 550": [5.6, 0.285, 3.7, 0.31, 8.5], "550 to 600": [4.4, 0.326, 3.0, 0.3, 7.9], "600 to 650": [3.8, 0.312, 2.3, 0.29, 6.7], "650 to 700": [2.8, 0.335, 1.6, 0.27, 3.9], "700 to 750": [2.4, 0.348, 1.3, 0.24, 3.1], "750 to 800": [2.6, 0.29, 1.0, 0.19, 2.4], "800 to 850": [2.0, 0.24, 0.6, 0.14, 1.7], "850 to 900": [0.8, 0.139, 0.1, 0.08, 0.6]}}, "dielectric_response": {"method": "Perturbation theory in r²SCAN+rVV10 by our DFT code, on a shifted 2×2×2 mesh, with the ions' part from the harmonic modes at Γ. One soft mode can dominate that part in a cell, so these are medians over every cell.", "known_error": "These weren't themselves checked against measurements. In 356 oxide cells both constants were a median 2% above those of a method in VASP, whose static constant erred by about 25% against measured oxides. That one was 1.6 to 1.8 times too high for five of nine films with much La or Zr, and only 0.4 to 0.6 of the four highest measured constants, those of Nb₂O₅, SrTa₂O₆, LaLuO₃ and a bismuth borate.", "electronic_dielectric_constant": 5.55, "static_dielectric_constant": 38.9, "mean_born_charges_e": {"Bi": 4.54, "O": -2.71, "Ti": 5.12}}, "run_times": ["r²SCAN+rVV10 relaxation, perturbation theory with a field and Allen–Feldman sums in our DFT code, 6 runs (101 atoms): 486 to 769 s each on 16 vCPUs (AMD EPYC)."]}